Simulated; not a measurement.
{"formula": "La2Hf2O7", "space_group": "Fd-3m", "property": "relaxed structure and ground state", "method": {"name": "PBE+D3", "program": "dft", "in_general": "The crystal is relaxed with density functional theory in a plane-wave PAW code, using PBE+D3, with spin. That is PBE, a GGA functional, with the D3(BJ) correction for dispersion forces. DFT starts from a learned potential's guess (PET-MAD or PET-OMat) where that lies near the starting structure, and from the starting structure too where the guess goes far. A few collinear magnetic orders are tried wherever a moment survives, and the relaxation keeps the starting symmetry unless such an order lowers it. All this is at 0 K, for perfectly ordered crystals, without zero-point energy, spin–orbit coupling or a Hubbard U."}, "structure": {"origin_choice": 2, "cell": {"a": 10.773}, "sites": [["La", "16c", 0, 0, 0], ["Hf", "16d", 0.5, 0.5, 0.5], ["O", "8a", 0.125, 0.125, 0.125], ["O", "48f", 0.419, 0.125, 0.125]], "relaxed_in": "PBE+D3", "starting_structure": "a calculated one from the Materials Project", "before_relaxation": {"space_group": "Fd-3m", "origin_choice": 2, "cell": {"a": 10.739}, "sites": [["La", "16c", 0, 0, 0], ["Hf", "16d", 0.5, 0.5, 0.5], ["O", "8a", 0.125, 0.125, 0.125], ["O", "48f", 0.4205, 0.125, 0.125]]}}, "values": {"volume_Å3_per_atom": 14.21, "density_g_per_cm3": 7.93, "formation_energy_eV_per_atom": -3.595, "band_gap_eV": 4.25, "least_direct_gap_eV": 4.31, "magnetic_order": "none"}, "notes_on_the_results": {"notes": ["Relaxed La₂Hf₂O₇: space group Fd-3m, 22 atoms in the primitive cell, 14.21 Å³ per atom, 7.93 g/cm³", "Neighbours: La has 8 O (2 at 2.33 and 6 at 2.63 Å, the nearest two 180° apart). Hf has 6 O at 2.09 Å [HfO₆ octahedron, angles 83 to 97°]. O1 has 4 La at 2.33 Å. O2 has 2 Hf at 2.09 Å (131° apart) and 2 La at 2.63 Å. The shortest La–La distance is 3.81 Å, La–Hf 3.81 Å and Hf–Hf 3.81 Å.", "Formation energy: −3.595 eV per atom, from double hcp La (space group P6_3/mmc), hcp Hf (space group P6_3/mmc) and O₂ molecules.", "Magnetism: no moments survive from a start with parallel spins.", "Band gap (PBE+D3): 4.25 eV, indirect, from Γ to a point near k = (0.89, 0, 0). The least direct gap is 4.31 eV, at Γ. Here k is in the reciprocal axes of the conventional cell."]}, "run_times": {"this_calculation": ["The learned potential PET-MAD, first guess at the structure, which DFT may not use (22 atoms): 8 s on 4 vCPUs (AMD EPYC).", "PBE+D3 single point, 2 runs (22 atoms): 12 s (5×5×5 k-mesh) and 15 s (3×3×3 k-mesh, spin-polarised) on 4 vCPUs (Intel Xeon).", "PBE+D3 relaxation (22 atoms, 3×3×3 k-mesh, 5 steps): 11 s on 4 vCPUs (Intel Xeon).", "PBE+D3 single point with band energies, 3 runs (22 atoms, 3×3×3 k-mesh): from 11 s (bands at 5 k-points) to 16 s (bands at 21 k-points) on 4 vCPUs (Intel Xeon), summing to 38 s.", "s-dftd3, D3 dispersion energies at several volumes (22 atoms): 1 s on 4 vCPUs (AMD EPYC).", "Together these used 5.7 vCPU-minutes."]}}